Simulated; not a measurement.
{"property": "hyperfine couplings of a paramagnetic defect, as ESR and ENDOR would see them", "host": "rutile SnO₂", "formula": "SnO2", "defect": "Cd on a site of Sn", "symbol": "Cd_Sn", "charge": 1, "spin_S": "3/2", "method": "Every coupling is calculated by DFT, and not measured, in the plane-wave PAW program VASP 6.6.1 (a patched build), with the tensors as in Szász, Hornos, Marsman and Gali (Phys. Rev. B 88, 075202). Each is under its method's name: the screened hybrid HSE06; DD-PBE0, an unscreened hybrid with a share of 1/ε∞ = 0.243 of exact exchange (with ε∞ from r²SCAN in our DFT code); the meta-GGA r²SCAN; or the GGA PBEsol. With less exact exchange a trapped carrier tends to spread further. The cell has 120 sites, on r²SCAN's lattice from our DFT code, with the Γ point alone, a cutoff of 400 eV and the PAW files Cd_GW, O and Sn_d_GW. The starting structure and the spin came from an earlier search over sites, shapes and spins, in r²SCAN and HSE06 in our DFT code. HSE06 relaxed it at that spin, aiming at forces under 0.05 eV/Å. Each method was then made self-consistent at that one structure and spin, from HSE06's orbitals. The contact term includes VASP's perturbative term for the core's polarisation at O, which VASP finds with a GGA's potential in every method. It leaves out the frozen core's polarisation at Cd and Sn. No zero-field splitting is given, since this method can't give one for spins on heavier atoms or on separate anions. The calculation is scalar-relativistic, with no spin–orbit coupling, and so has no g shift and no orbital term. It has no vibrations either. Nuclear spins, moments and abundances are from EasySpin's table, after Stone (IAEA INDC(NDS)-0658 and 0650).", "lab_check": "For nuclei other than transition-metal guests' own, the method passed its check against 73 measured couplings of 45 centres: HSE06's median error in a coupling's size was 7%, with 65 within 30%. DD-PBE0's was 7%, r²SCAN's 10% and PBEsol's 19%. HSE06's median error in 16 measured quadrupole couplings' sizes was 8%, and 58 of 71 centres had the point group of their source's model. Signs weren't checked, and many of the measured values were read from abstracts or from others' tables. Another 8 measured centres have no finished calculation.", "known_error": "In tests in HSE06 on a few centres, the largest coupling of the atom with the most spin changed by up to 7% in a cell twice as large (5 centres, in SiC, AlN, Si₃N₄ and HfO₂), by up to 3% with a higher cutoff and finer grids (9 centres), and by under 1% when relaxed further (10). In the first two of those tests, weaker couplings changed by up to 11% and 6%. All of those were at the Γ point. For five more centres in smaller cells of InGaZnO₄, In₂O₃ and ZnO, three of them at a mean-value point, the higher cutoff and finer grids changed none by over 4%. In narrower gaps the spin reaches further, and the errors are larger: for Se⁺ in Si, in PBEsol, 512 sites on a mesh changed the nearest Si's coupling by about 20%, and a weaker one by over a factor of two. Each PAW file was tested on a few small radicals or free ions, against all-electron X2C in PySCF in the same functional, with the coupling's operator by our own code. Each isotope below has VASP's error in a for the worst test with s-like spin, and for the worst with pure p or d spin, whose a comes from polarisation alone, where there was such a test. Those errors are percentages of the all-electron HSE06 value, and a positive one lies on the side away from zero. With p or d spin, much of r²SCAN's and PBEsol's difference from HSE06 in a is this error in the core's treatment, so b and the atoms' spins compare the functionals more fairly. The field gradients weren't tested in that way. Quadrupole couplings of B, Zn, Ga, Ge and In may be somewhat off. Searching 47 defects again, with three times the random moves, found a state that was over 0.1 eV lower at 5 of their 154 stable charges (3%), all in oxides.", "definitions": "Couplings are for H = S·A·I, with the state's whole spin S, and include the sign of the isotope's magnetic moment. The isotropic part a is the contact term. The axial part b is half of the dipolar principal value of largest size, so an axial tensor has a + 2b along its axis and a − b across it. At g = 2, 28.0 MHz splits a line by 1 mT. Vzz is the electric field gradient's principal value of largest size, and η is |Vxx − Vyy|/|Vzz|. In the methods other than HSE06, b and Vzz are from the principal values whose axes lie nearest to HSE06's. An atom's spin is the net spin, in electrons, of all the space that is nearer to it than to any other atom, so a vacancy's is shared among its neighbours. The parts by angular momentum are those within its PAW sphere, which misses much of a diffuse orbital and can take in some of a neighbour's. Places are in Å from the defect's middle. They and the axes are in the Cartesian frame of the primitive cell below. A small v is a vacancy.", "notes": ["In PBEsol the spin on its main atom has another shape than in HSE06, so the electronic state there is probably another one.", "The a of Cd is rough here, as it leaves out the core's polarisation. VASP's term for that is 11% of it in HSE06, 11% of it in DD-PBE0, 15% of it in r²SCAN and 23% of it in PBEsol."], "structure_in_HSE06": {"in_words": "One Cd lies on a 6-fold site of Sn, with 6 O at 2.11 to 2.31 Å.", "atoms_as_element_x_y_z_spin": ["Cd 0.00 0.00 0.00 0.15", "O -1.47 -1.51 -0.01 0.20", "O 1.46 1.52 0.01 0.18", "O 0.94 -0.93 1.68 0.19", "O -0.95 0.93 -1.68 0.21", "O 1.07 -0.93 -1.81 0.84", "O -1.02 1.01 1.81 0.90"]}, "spin_on_all_atoms_by_element": {"HSE06": {"Cd": 0.14, "O": 2.9, "Sn": -0.05}, "DD-PBE0": {"Cd": 0.15, "O": 2.9, "Sn": -0.04}, "r²SCAN": {"Cd": 0.18, "O": 2.88, "Sn": -0.06}, "PBEsol": {"Cd": 0.21, "O": 2.83, "Sn": -0.04}}, "isotopes": {"¹¹¹Cd": {"I": "1/2", "γ/2π_MHz/T": -9.069, "natural_abundance_percent": 12.8, "tests_on_radicals": {"with s-like spin": {"all_electron_a_in_HSE06_MHz": -3658, "VASP's_error_percent": {"HSE06": -2, "r²SCAN": -4, "PBEsol": 2}}, "VASP's_error_in_b_in_HSE06_percent": 3}}, "¹⁷O": {"I": "5/2", "γ/2π_MHz/T": -5.774, "Q_barn": -0.0256, "natural_abundance_percent": 0.038, "tests_on_radicals": {"with s-like spin": {"all_electron_a_in_HSE06_MHz": -275, "VASP's_error_percent": {"HSE06": 3, "r²SCAN": 15, "PBEsol": 6}}, "with pure p spin": {"all_electron_a_in_HSE06_MHz": -58.8, "VASP's_error_percent": {"HSE06": 5, "r²SCAN": 69, "PBEsol": 19}}, "VASP's_error_in_b_in_HSE06_percent": 2}}, "¹¹⁹Sn": {"I": "1/2", "γ/2π_MHz/T": -15.966, "natural_abundance_percent": 8.59, "tests_on_radicals": {"with s-like spin": {"all_electron_a_in_HSE06_MHz": -4108, "VASP's_error_percent": {"HSE06": -2, "r²SCAN": -3, "PBEsol": 4}}, "with pure p spin": {"all_electron_a_in_HSE06_MHz": -1134, "VASP's_error_percent": {"HSE06": -9, "r²SCAN": -22, "PBEsol": 8}}, "VASP's_error_in_b_in_HSE06_percent": 0}}}, "about_the_shells": "No symmetry was imposed on the runs. The approximate point group has those of the crystal's operations that keep the nearby atoms within 0.07 Å (0.2 Å in a flexible network, if its bonds match), and the main spins and their couplings within 15%, in HSE06 or on a mesh if one was run. Spins and tensors are averaged over it, since the supercell and its k-point often have less symmetry than the defect. Where they split like nuclei by more than that, the group found is too low. A shell is the nuclei of one element that lie about as far from the defect's middle and whose principal values match within about 5% of the largest, by symmetry or by chance. Its values are their mean, and its place, neighbours and axis are those of one of them. Only the defect's own atoms, those with the most spin and the most strongly coupled are given, and none that lies nearly as close to the defect's image in the next cell. The values are for one frozen structure, whose spin can be gathered on fewer atoms than ESR finds. A real centre that hops or tunnels between like distortions shows their average, and one on another of the host's sites may differ.", "approximate_point_group": "C1", "shells": [{"nucleus": "¹¹¹Cd", "count": 1, "role": "the defect's own", "place_Å": "0.00 0.00 0.00", "from_the_nearest_atom_with_the_most_spin_Å": 2.3, "neighbours": "6 O at 2.11 to 2.31 Å", "spin_on_each_atom": {"HSE06": 0.145, "DD-PBE0": 0.147, "r²SCAN": 0.178, "PBEsol": 0.208}, "spin_in_its_sphere_in_HSE06": {"s": -0.029, "p": -0.025, "d": 0.187, "f": 0.001}, "isotropic_a_MHz": {"HSE06": 238, "DD-PBE0": 235, "r²SCAN": 202, "PBEsol": 142}, "axial_b_MHz": {"HSE06": 21.2, "DD-PBE0": 21.2, "r²SCAN": 15.2, "PBEsol": 10.3}, "principal_values_in_HSE06_MHz": [280, 219, 214], "axis_of_b_in_HSE06": "-0.57 0.54 0.61"}, {"nucleus": "¹⁷O", "count": 2, "role": "the one with the most spin in HSE06", "place_Å": "-1.02 1.01 1.81", "neighbours": "2 Sn at 2.12 to 2.13 Å and 1 Cd at 2.31 Å", "spin_on_each_atom": {"HSE06": 0.869, "DD-PBE0": 0.866, "r²SCAN": 0.649, "PBEsol": 0.464}, "spin_in_its_sphere_in_HSE06": {"s": 0.013, "p": 0.693}, "isotropic_a_MHz": {"HSE06": -15.7, "DD-PBE0": -15.5, "r²SCAN": -25.5, "PBEsol": -6.86}, "core's_part_of_a_in_HSE06_MHz": 36.6, "axial_b_MHz": {"HSE06": -42.8, "DD-PBE0": -42.7, "r²SCAN": -30.6, "PBEsol": -8.33}, "principal_values_in_HSE06_MHz": [-101, 27.4, 26.8], "axis_of_b_in_HSE06": "0.70 0.71 0.02", "quadrupole_coupling_eQVzz/h_MHz": {"HSE06": -13.7, "DD-PBE0": -13.6, "r²SCAN": -8.83, "PBEsol": 5.02}, "η_in_HSE06": 0.49}, {"nucleus": "¹¹⁹Sn", "count": 2, "place_Å": "-0.08 0.07 -3.28", "from_the_nearest_atom_with_the_most_spin_Å": 2.11, "neighbours": "6 O at 2.01 to 2.11 Å", "spin_on_each_atom": {"HSE06": -0.008, "DD-PBE0": -0.007, "r²SCAN": -0.007, "PBEsol": -0.004}, "spin_in_its_sphere_in_HSE06": {"s": -0.006, "p": -0.009, "f": 0.002}, "isotropic_a_MHz": {"HSE06": 85.6, "DD-PBE0": 84.8, "r²SCAN": 92.6, "PBEsol": 82.6}, "axial_b_MHz": {"HSE06": 1.7, "DD-PBE0": 1.69, "r²SCAN": 1.44, "PBEsol": 0.88}, "principal_values_in_HSE06_MHz": [89.0, 84.9, 82.9], "axis_of_b_in_HSE06": "0.58 -0.48 0.66"}, {"nucleus": "¹¹⁹Sn", "count": 1, "place_Å": "2.47 -2.50 -1.60", "from_the_nearest_atom_with_the_most_spin_Å": 2.11, "neighbours": "6 O at 1.99 to 2.11 Å", "spin_on_each_atom": {"HSE06": -0.007, "DD-PBE0": -0.007, "r²SCAN": -0.007, "PBEsol": -0.004}, "spin_in_its_sphere_in_HSE06": {"s": -0.004, "p": -0.007, "d": -0.003, "f": 0.001}, "isotropic_a_MHz": {"HSE06": 51.5, "DD-PBE0": 51.4, "r²SCAN": 62.7, "PBEsol": 56.4}, "axial_b_MHz": {"HSE06": 1.68, "DD-PBE0": 1.68, "r²SCAN": 1.55, "PBEsol": 0.52}, "principal_values_in_HSE06_MHz": [54.9, 51.1, 48.6], "axis_of_b_in_HSE06": "-0.45 0.86 -0.26"}, {"nucleus": "¹¹⁹Sn", "count": 2, "place_Å": "-2.40 -2.39 -1.61", "from_the_nearest_atom_with_the_most_spin_Å": 3.77, "neighbours": "6 O at 2.05 to 2.07 Å", "spin_on_each_atom": {"HSE06": -0.002, "DD-PBE0": -0.002, "r²SCAN": -0.002, "PBEsol": 0.0}, "spin_in_its_sphere_in_HSE06": {"s": -0.003, "p": -0.002, "d": 0.004, "f": 0.001}, "isotropic_a_MHz": {"HSE06": 48.8, "DD-PBE0": 48.0, "r²SCAN": 47.4, "PBEsol": 28.6}, "axial_b_MHz": {"HSE06": -1.06, "DD-PBE0": -1.08, "r²SCAN": -0.95, "PBEsol": -1.21}, "principal_values_in_HSE06_MHz": [50.2, 49.5, 46.7], "axis_of_b_in_HSE06": "0.51 0.51 0.70"}, {"nucleus": "¹¹⁹Sn", "count": 1, "place_Å": "-2.51 2.50 1.61", "from_the_nearest_atom_with_the_most_spin_Å": 2.12, "neighbours": "6 O at 1.99 to 2.12 Å", "spin_on_each_atom": {"HSE06": -0.006, "DD-PBE0": -0.006, "r²SCAN": -0.008, "PBEsol": -0.005}, "spin_in_its_sphere_in_HSE06": {"s": -0.003, "p": -0.007, "d": -0.003, "f": 0.001}, "isotropic_a_MHz": {"HSE06": 46.6, "DD-PBE0": 46.4, "r²SCAN": 59.0, "PBEsol": 57.1}, "axial_b_MHz": {"HSE06": 1.53, "DD-PBE0": 1.52, "r²SCAN": 1.36, "PBEsol": 0.45}, "principal_values_in_HSE06_MHz": [49.7, 45.9, 44.2], "axis_of_b_in_HSE06": "-0.69 0.71 -0.15"}, {"nucleus": "¹¹⁹Sn", "count": 2, "place_Å": "-2.40 2.39 -1.59", "from_the_nearest_atom_with_the_most_spin_Å": 3.92, "neighbours": "6 O at 2.06 to 2.07 Å", "spin_on_each_atom": {"HSE06": -0.002, "DD-PBE0": -0.002, "r²SCAN": -0.002, "PBEsol": -0.001}, "spin_in_its_sphere_in_HSE06": {"s": -0.003, "p": -0.002, "d": 0.004, "f": 0.001}, "isotropic_a_MHz": {"HSE06": 46.8, "DD-PBE0": 46.1, "r²SCAN": 47.4, "PBEsol": 32.8}, "axial_b_MHz": {"HSE06": -0.88, "DD-PBE0": -0.89, "r²SCAN": -0.9, "PBEsol": -1.08}, "principal_values_in_HSE06_MHz": [48.0, 47.4, 45.0], "axis_of_b_in_HSE06": "-0.66 0.71 -0.26"}, {"nucleus": "¹⁷O", "count": 1, "place_Å": "-0.95 0.93 -1.68", "from_the_nearest_atom_with_the_most_spin_Å": 2.76, "neighbours": "2 Sn at 2.02 to 2.06 Å and 1 Cd at 2.14 Å", "spin_on_each_atom": {"HSE06": 0.205, "DD-PBE0": 0.205, "r²SCAN": 0.217, "PBEsol": 0.225}, "spin_in_its_sphere_in_HSE06": {"s": 0.006, "p": 0.18}, "isotropic_a_MHz": {"HSE06": -11.9, "DD-PBE0": -11.8, "r²SCAN": -15.2, "PBEsol": -9.29}, "core's_part_of_a_in_HSE06_MHz": 9.64, "axial_b_MHz": {"HSE06": -11.2, "DD-PBE0": -11.2, "r²SCAN": -11.2, "PBEsol": -10.4}, "principal_values_in_HSE06_MHz": [-34.3, -1.06, -0.33], "axis_of_b_in_HSE06": "0.39 -0.41 0.83", "quadrupole_coupling_eQVzz/h_MHz": {"HSE06": 8.28, "DD-PBE0": 8.26, "r²SCAN": 7.85, "PBEsol": 7.67}, "η_in_HSE06": 0.22}], "agreement_between_methods": {"about": "Each is against HSE06. The overlap is 1 − Σ|s − s′|/Σ(|s| + |s′|) over all atoms, and is 1 where their spins are the same. The counts and the mean are over the shells above that have a principal value of 5 MHz or more in HSE06, and the mean is of the changes' sizes, in the principal value whose axis lies nearest to that of HSE06's largest. DD-PBE0 has nearly HSE06's share of exact exchange in this host, so their agreement is little test.", "DD-PBE0": {"overlap_of_the_atoms'_spins": 1.0, "shells_with_the_same_sign_of_a": "8 of 8", "same_strongest_shell": true, "mean_change_in_the_largest_principal_value_percent": 1}, "r²SCAN": {"overlap_of_the_atoms'_spins": 0.85, "shells_with_the_same_sign_of_a": "8 of 8", "same_strongest_shell": true, "mean_change_in_the_largest_principal_value_percent": 12}, "PBEsol": {"overlap_of_the_atoms'_spins": 0.73, "shells_with_the_same_sign_of_a": "8 of 8", "same_strongest_shell": true, "mean_change_in_the_largest_principal_value_percent": 28}}, "host_crystal": {"space_group": "P4_2/mnm", "primitive_cell_Å": ["0.0000 0.0000 3.2007", "4.7596 0.0000 0.0000", "0.0000 4.7596 0.0000"], "supercell_matrix": [[-2, 2, -1], [2, -1, -2], [-2, -2, 1]], "nearest_image_Å": 12.4}, "run_times": ["a rough start in PBEsol or PBEsol+U, an HSE06 relaxation, and the couplings in HSE06 and then in the three other methods, in VASP (120 atoms): 6,238 s on 16 vCPUs (AMD EPYC)."]}